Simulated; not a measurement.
{"formula": "MnNi2Pt3", "space_group": "Cmmm", "property": "electric field gradients and quadrupole couplings", "method": {"name": "r²SCAN", "program": "our DFT code", "known_error": "These runs use our DFT code's usual PAW data, as the ground state did."}, "notes": ["The gradients are for atoms at rest. Vzz is the tensor's principal value of largest size. A coupling is the size of eQVzz/h, for the isotope's tabulated quadrupole moment Q (Stone, IAEA, INDC(NDS)-0833, 2021). A site's number counts its element's sites in the structure's order.", "Spin–orbit coupling is left out, which can move the gradients at and beside Pt. In our tests it moved some heavy elements' by next to nothing, and Bi's in Bi₂Se₃ by over half.", "The gradients are those of the magnetic state, whose order, uneven filling of the orbitals or slight distortion can give a site a gradient or an asymmetry that the structure's symmetry forbids. Where it makes a site's atoms differ, the largest is given. An NQR line leaves out the hyperfine field of that order, which would split it.", "The remaining notes are on the crystal's structure and ground state.", "A non-collinear magnetic order, of which none was calculated, may be lower.", "r²SCAN can give a metal moments that are too large, or that the real one lacks, and can choose the wrong order."], "caution": "Some of these results are doubtful; see the notes after them.", "structure": {"cell": {"a": 3.873, "b": 11.626, "c": 7.277}, "sites": [["Mn", "4i", 0, 0.337, 0], ["Ni", "2a", 0, 0, 0], ["Ni", "2d", 0, 0, 0.5], ["Ni", "4j", 0, 0.3319, 0.5], ["Pt", "4l", 0, 0.5, 0.2558], ["Pt", "8n", 0, 0.1656, 0.2562]], "relaxed_in": "r²SCAN", "starting_structure": "a calculated one from the Alexandria database"}, "values": {"sites": {"Mn": {"Vzz_1e21_V_per_m2": -1.95, "asymmetry": 0.29, "isotope": "55Mn", "quadrupole_coupling_size_MHz": 15.6, "highest_NQR_line_MHz": 4.59}, "Ni1": {"Vzz_1e21_V_per_m2": 2.91, "asymmetry": 0.41, "isotope": "61Ni", "quadrupole_coupling_size_MHz": 11.4, "highest_NQR_line_MHz": 5.86}, "Ni2": {"Vzz_1e21_V_per_m2": 1.71, "asymmetry": 0.2, "isotope": "61Ni", "quadrupole_coupling_size_MHz": 6.7, "highest_NQR_line_MHz": 3.37}, "Ni3": {"Vzz_1e21_V_per_m2": -2.88, "asymmetry": 0.86, "isotope": "61Ni", "quadrupole_coupling_size_MHz": 11.3, "highest_NQR_line_MHz": 6.3}, "Pt1": {"Vzz_1e21_V_per_m2": 9.06, "asymmetry": 0.13, "Vzz_axis": "at 49° to its shortest bond (to Ni)"}, "Pt2": {"Vzz_1e21_V_per_m2": 9.2, "asymmetry": 0.09}}}, "ground_state": {"method": "r²SCAN", "program": "our DFT code", "energy_above_hull_meV_per_atom": 25, "magnetic_order": "ferrimagnetic"}, "notes_on_the_results": {"notes": ["By Löwdin's projections in our DFT code, Pt1's d orbitals hold 9.06 electrons, and dxy + dx²−y² − (dxz + dyz)/2 − dz² is −0.08, with z along the axis of Vzz; Pt2's d orbitals hold 9.07 electrons, and dxy + dx²−y² − (dxz + dyz)/2 − dz² is −0.09, with z along the axis of Vzz. These counts move charge from anions to cations, so they compare only between sites with like neighbours, and to about 0.03 electron. A positive imbalance makes Vzz more positive, but uneven p orbitals, which aren't counted, often outweigh it.", "The gradient at Pt1 and Pt2 is what is left of large parts that cancel.", "The gradient at Ni1, Ni2 and Ni3 is less sure than the known error says. In our repeats of gradients over 0.3 × 10²¹ V/m² that passed our other checks, our DFT code's and VASP's sizes differed by over a quarter at 17 of 48 sites of Ni, against 4% of the sites of most other elements.", "At Mn, Ni1, Ni2 and Ni3, a coarser mesh of k-points may change the gradient by up to a quarter, or by 0.04 × 10²¹ V/m² where it is small.", "We haven't compared a gradient at Pt1 and Pt2 with measurement, so the known error doesn't cover it.", "Where the asymmetry is near 1, Vzz's sign and axis say little.", "The remaining notes are on the crystal's structure and ground state.", "In its magnetic order, a distortion shifts atoms by up to 0.02 Å, which is averaged out in the structure that is given."]}, "run_times": {"this_property": ["Our DFT code, r²SCAN single point with electric field gradients (24 atoms, 576 k-points, spin-polarised): 4.9 min on 16 vCPUs (Intel Xeon).", "Our DFT code, r²SCAN single point with electric field gradients on a coarser k-mesh as a check (24 atoms, 324 k-points, spin-polarised): 5.0 min on 16 vCPUs (Intel Xeon).", "Our DFT code, r²SCAN single point (24 atoms, 324 k-points, spin-polarised): 10 min on 16 vCPUs (Intel Xeon).", "Together these used 5.4 vCPU-hours."]}}